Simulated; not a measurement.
{"formula": "Ca2Sn", "space_group": "Pnma", "property": "spin–orbit splittings at the band edges", "method": {"name": "r²SCAN with spin–orbit coupling", "program": "dft", "known_error": "In our tests on 11 semiconductors with no atom heavier than tellurium, r²SCAN's split-off energies were typically 5% under the measured ones (in Carrier and Wei, arXiv:cond-mat/0403409), while its gaps are usually too narrow, and its spin splittings have had only one test against measurement (Sakano et al., arXiv:1205.3005)."}, "notes": ["The bands, and so the gap, were made self-consistent with spin–orbit coupling, with no atom moved.", "The crystal has an inversion, which with time reversal keeps every level twofold, so no band's spins are split.", "The remaining notes are on the crystal's structure and ground state.", "The ground state's two gaps alone don't show whether spin–orbit coupling has inverted the bands."], "caution": "The crystal's structure or ground state is in some doubt; see the notes after the results.", "values": {"r²SCAN_gap_without_the_coupling_eV": 0.31, "r²SCAN_gap_with_the_coupling_eV": 0.29, "valence_top_at": "Γ", "conduction_bottom_at": "Γ", "valence_spin_splitting_meV": 0, "valence_spin_splitting_coefficient_α_eV_Å": 0, "conduction_spin_splitting_meV": 0, "conduction_spin_splitting_coefficient_α_eV_Å": 0}, "measured": ["Measured: band gap 0.9 eV (PbCl2 type).", "Measured: band gap 0.9 eV (298 K)."], "structure": {"cell": {"a": 7.926, "b": 5.067, "c": 9.532}, "sites": [["Ca", "4c", 0.0216, 0.25, 0.1839], ["Ca", "4c", 0.1574, 0.25, 0.5715], ["Sn", "4c", 0.2508, 0.25, 0.8921]], "relaxed_in": "r²SCAN", "starting_structure": "a calculated one from the Materials Project"}, "ground_state": {"method": "r²SCAN", "program": "dft", "energy_above_hull_meV_per_atom": 0, "magnetic_order": "none"}, "notes_on_the_results": {"notes": ["Without the coupling, neither edge is a threefold level that lies clear of the other bands, so no split-off energy is given.", "The remaining notes are on the crystal's structure and ground state.", "In r²SCAN, a gap as narrow as this crystal's is often half the real one, or less."]}, "run_times": {"this_property": ["r²SCAN+SOC single point with band energies (12 atoms, 54 k-points, with a search for the band edges over many further k-points): 21 s on 16 vCPUs (AMD EPYC)."]}}